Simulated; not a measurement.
{"formula": "ZnAl2GeN4", "space_group": "I-42m", "property": "point defect", "of": {"defect": "In on Zn's site"}, "method": {"name": "r²SCAN supercell at one k-point, searched from several starting structures in PBEsol, corrected for its size, and set against HSE06's band edges", "program": "VASP 6.6.1, with our DFT code for the band edges and the permittivity, and pydefect 0.10.1 for the correction", "known_error": "Twenty donors' levels were 0.15 eV from measured ones on average, but the seven deeper than 0.1 eV were 0.4 off and the worst 1.4; formation energies were 0.5 eV off for Schottky and Frenkel pairs, nearly all in halides, and a like calculation of neutral oxygen vacancies was 0.8 eV off."}, "notes": ["Charges from +1 to −1 were calculated, in a supercell of 80 atoms whose images lie 9.8 Å apart. There, at one mean-value k-point, away from Γ, VASP relaxed nine defect structures with PBEsol, and then, with r²SCAN, the best at each charge that the defect held. A relaxation stops, often at its first step in the second functional, once it is predicted to gain under 4 meV more in the first or 8 meV in the second, and that gain is counted. One that runs out of steps may have up to 50 meV left. The size correction (after Kumagai and Oba) uses a static permittivity of 8.8 to 9.0 by axis.", "The remaining notes are on the crystal's structure and ground state.", "The gap in r²SCAN is typically 20 to 30% too narrow, by our tests."], "caution": "Some of these results are doubtful; see the notes after them.", "values": {"host_band_gap_eV": 4.23, "stable_charges": [1, 0], "transition_levels": [{"charges": "+1/0", "above_valence_band_eV": 4.18, "below_conduction_band_eV": 0.05, "kind": "shallow donor"}], "formation_energy_with_fermi_level_at_valence_band_top_eV": {"+1": -1.26, "0": 2.92}, "formation_energy_with_fermi_level_in_mid_gap_eV": 0.86, "growth_for_these_energies": {"chemical_potentials_from_elements_at_0_K_eV": {"In": -0.02, "Zn": 0.0}, "in_equilibrium_with": ["the phases into which the crystal would decompose, in its place", "elemental Ge", "elemental Zn", "solid ZnGeN₂ from the Materials Project", "solid ZnIn₂ from Alexandria"]}}, "structure": {"cell": {"a": 4.462, "c": 8.725}, "sites": [["Zn", "2a", 0, 0, 0], ["Al", "4d", 0, 0.5, 0.25], ["Ge", "2b", 0, 0, 0.5], ["N", "8i", 0.2334, 0.2334, 0.3693]], "relaxed_in": "r²SCAN", "starting_structure": "a calculated one from the Alexandria database"}, "ground_state": {"method": "r²SCAN", "program": "our DFT code", "energy_above_hull_meV_per_atom": 9, "magnetic_order": "none"}, "notes_on_the_results": {"notes": ["Aligned by the mean electrostatic potential, HSE06's valence-band top lies 0.66 eV below r²SCAN's, and its conduction-band bottom 0.15 eV above r²SCAN's, whose gap is 3.41 eV with the supercell's settings. Unless it is said below, a deep level stays put while those edges move, so its depth changes by that edge's shift.", "The level (+1/0) is shallow: no deeper state of its electron was found by a search that began in PBEsol, and a hydrogen-like model with a calculated band mass of 0.28 free-electron masses binds it by roughly 0.049 eV.", "At a charge of +1, it has 4 N at 2.09 Å, where Zn had 4 N at 2.03 Å.", "By these energies the crystal can't form from N₂ at 1000 K and 1 bar (−1.03 eV for N), so, of the growths that its competing phases allow, the one that needs the least of that gas is taken, whether or not it is the best. These energies put the crystal 9 meV per atom above its competing phases of other formulas, which is within the functional's error, so it is taken as level with them, which narrows the chemical potentials' range or fixes them.", "At a charge of −1 the extra electrons spread widely from each of the search's usual starting structures that settled in PBEsol, whose conduction band lies too low. So three distorted starting structures were relaxed again at a k-point where that band lies 0.87 eV higher. The lowest structure that kept those electrons localised wasn't the best at that charge back at the usual k-point. A DX centre isn't ruled out.", "With the Fermi level at the valence-band top, the formation energy is 8.05 eV at a charge of −1. By these runs that charge is never stable, and in a larger cell the defect may not keep it.", "With the Fermi level less than 1.26 eV above the valence-band top its energy is below zero, so it would form until it had pushed the Fermi level back.", "Only the nearest neighbours are listed, so longer bonds may be left out. HSE06 often makes so wide a gap too narrow, by a few tenths of an eV or, in the widest, by over 2 eV, so levels may lie further from one edge or both than is given, and one just inside the true gap may be missed. The edges' error also passes into the formation energies of charged states, and of those with a shallow or localised carrier."]}, "run_times": {"this_property": ["Our DFT code, r²SCAN single point (8 atoms, 5×5×5 k-mesh): 6 s on 4 vCPUs (Intel Xeon Platinum 8259CL).", "Our DFT code, HSE06 single point (8 atoms, 75 k-points): 10 s on 16 vCPUs (AMD EPYC).", "Our DFT code, r²SCAN single point with band energies (8 atoms, 245 k-points, bands at 4 k-points): 5 s on 4 vCPUs (Intel Xeon 6975P-C).", "Our DFT code, r²SCAN DFPT Γ-point phonons, permittivity and Born charges with their ground state (8 atoms, 5×5×5 k-mesh, further k-points of its own for the field's response): 36 s on 4 vCPUs (Intel Xeon Platinum 8375C).", "pydefect, finite-size charge corrections, 10 runs: 2 s each on 4 vCPUs, summing to 20 s.", "Its runs, timed or not, include those on the perfect crystal, and any on an element, but not those behind its hull of competing phases."]}}